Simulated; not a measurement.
{"formula": "Na2(SH)(SeH)", "space_group": "Pmc2_1", "property": "band gap", "method": {"name": "HSE06, without phonons or spin–orbit coupling, but for the values that name the coupling", "program": "dft", "known_error": "In our tests on 150 semiconductors to which it gave 1 to 4 eV, HSE06 missed the measured gap by 0.3 eV on average, and was up to about 1 eV too narrow in ionic ones."}, "notes": ["Coordinates of k are in the reciprocal axes of the conventional cell."], "structure": {"cell": {"a": 7.401, "b": 4.289, "c": 8.915}, "sites": [["Na", "4c", 0.2557, 0.005, 0], ["H", "2a", 0, 0.3744, 0.2532], ["H", "2b", 0.5, 0.4928, 0.3361], ["Se", "2a", 0, 0.0322, 0.2497], ["S", "2b", 0.5, 0.4951, 0.487]], "relaxed_in": "r²SCAN", "starting_structure": "a calculated one, made by putting other elements into a structure from the Materials Project or the Crystallography Open Database and relaxing it with the learned potential PET-OMat"}, "values": {"band_gap_eV": 3.8, "gap_type": "indirect", "valence_top_at": "zone-boundary point k = (0.5, 0.5, 0)", "conduction_bottom_at": "Γ", "least_direct_gap_eV": 4.0, "least_direct_gap_at": "Γ", "band_gap_with_spin_orbit_eV": 3.77}, "ground_state": {"method": "r²SCAN", "program": "dft", "energy_above_hull_meV_per_atom": 7, "band_gap_eV": 3.25, "magnetic_order": "none"}, "notes_on_the_results": {"notes": ["The gap with spin–orbit coupling is HSE06's, less the 0.03 eV that the coupling takes from the gap in r²SCAN on this structure."]}, "run_times": {"this_property": ["HSE06 single point with band energies (12 atoms, 45 k-points, bands at 7 k-points): 26 s on 16 vCPUs (Intel Xeon).", "r²SCAN+SOC single point with band energies (12 atoms, 32 k-points, with a search for the band edges over many further k-points): 42 s on 16 vCPUs (Intel Xeon).", "Together these used 18 vCPU-minutes.", "Of these, the runs added for a study of the band edges with spin–orbit coupling (methods run: r²SCAN+SOC) used 11 vCPU-minutes.", "A calculation may also rest on runs that weren't added for it."]}}